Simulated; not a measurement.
{"series": "Ions by the loss of NH2 from SnCl₃₋ₙ(NH2)ₙ, in the gas", "what_changes": "the number of Cl ligands that NH2 replaces, n", "about": "These values are gathered from the members' own records, and the series may have further members that aren't given here. A pair of members is compared in the methods that have both. The methods disagree on it if two put it in opposite orders, each by more than any stated margin, and it's otherwise too close to tell if one is within that margin. Signs are counted likewise. A percentage is null where the mean size is within the margin. Agreement between methods doesn't show that they're right.", "quantities": [{"quantity": "the threshold at 0 K of dissociative attachment, with the electron on what is lost, in eV", "methods_and_checks": ["A threshold is the least energy that an electron has to bring for the parts at rest, with no barrier or resonance calculated, and a negative one means that the step gives out energy. Single points in PySCF, in a triple-zeta basis with diffuse functions (quadruple zeta for CCSD(T)), on ωB97X-D3(BJ) structures, with a shared spin–orbit shift and, unless the value is vertical, zero-point energy. A member may never have been made. Each ion has the lowest form that any start reached. Other isomers weren't searched for, and may lie lower. Thresholds of attachment aren't checked against measurements."], "members": [{"member": "e⁻ + SnCl2(NH2) → SnCl2 + NH2⁻", "ωB97M-V": 0.59, "PBE0-D3(BJ)": 0.74, "r²SCAN-D4": 0.77, "B2GP-PLYP-D3(BJ)": 0.54, "CCSD(T)": 0.51}, {"member": "e⁻ + SnCl(NH2)2 → SnCl(NH2) + NH2⁻", "ωB97M-V": 0.51, "PBE0-D3(BJ)": 0.67, "r²SCAN-D4": 0.7, "B2GP-PLYP-D3(BJ)": 0.46, "CCSD(T)": 0.43}, {"member": "e⁻ + Sn(NH2)3 → Sn(NH2)2 + NH2⁻", "ωB97M-V": 0.55, "PBE0-D3(BJ)": 0.72, "r²SCAN-D4": 0.74, "B2GP-PLYP-D3(BJ)": 0.51, "CCSD(T)": 0.49}], "agreement": {"margin": 0.05, "all methods": {"on_each_member's_sign": {"agree": 3, "disagree": 0}, "on_each_pair's_order": {"agree": 1, "disagree": 0, "too_close_to_tell": 2}}, "PBE0-D3(BJ) against ωB97M-V": {"on_each_member's_sign": {"agree": 3, "disagree": 0}, "on_each_pair's_order": {"agree": 1, "disagree": 0, "too_close_to_tell": 2}, "mean_difference": 0.16, "mean_absolute_difference_as_percent_of_the_mean_size": 29.1, "mean_absolute_difference_in_changes_between_members_as_percent_of_their_mean_size": 25.0}, "r²SCAN-D4 against ωB97M-V": {"on_each_member's_sign": {"agree": 3, "disagree": 0}, "on_each_pair's_order": {"agree": 1, "disagree": 0, "too_close_to_tell": 2}, "mean_difference": 0.187, "mean_absolute_difference_as_percent_of_the_mean_size": 33.9, "mean_absolute_difference_in_changes_between_members_as_percent_of_their_mean_size": 12.5}, "B2GP-PLYP-D3(BJ) against ωB97M-V": {"on_each_member's_sign": {"agree": 3, "disagree": 0}, "on_each_pair's_order": {"agree": 1, "disagree": 0, "too_close_to_tell": 2}, "mean_difference": -0.0467, "mean_absolute_difference_as_percent_of_the_mean_size": 8.5, "mean_absolute_difference_in_changes_between_members_as_percent_of_their_mean_size": 12.5}, "CCSD(T) against ωB97M-V": {"on_each_member's_sign": {"agree": 3, "disagree": 0}, "on_each_pair's_order": {"agree": 1, "disagree": 0, "too_close_to_tell": 2}, "mean_difference": -0.0733, "mean_absolute_difference_as_percent_of_the_mean_size": 13.3, "mean_absolute_difference_in_changes_between_members_as_percent_of_their_mean_size": 25.0}}}, {"quantity": "the threshold at 0 K of dissociative ionisation, in eV", "methods_and_checks": ["A threshold is the least energy that an electron has to bring for the parts at rest, with no barrier or resonance calculated, and a negative one means that the step gives out energy. Single points in PySCF, in a triple-zeta basis with diffuse functions (quadruple zeta for CCSD(T)), on ωB97X-D3(BJ) structures, with a shared spin–orbit shift and, unless the value is vertical, zero-point energy. A member may never have been made. Each ion has the lowest form that any start reached. Other isomers weren't searched for, and may lie lower. The check that follows covers only the members that are marked as within it. On 16 measured thresholds of dissociative ionisation (of halomethanes, three hydrides and three carbonyls), ωB97M-V is off by a mean of 0.25 eV (2.1%), which passes the limit of 3% that was set beforehand, as do its trends."], "members": [{"member": "e⁻ + SnCl2(NH2) → SnCl2⁺ + NH2 + 2 e⁻", "ωB97M-V": 11.2, "PBE0-D3(BJ)": 11.12, "r²SCAN-D4": 11.13, "B2GP-PLYP-D3(BJ)": 11.15, "CCSD(T)": 11.24}, {"member": "e⁻ + SnCl(NH2)2 → SnCl(NH2)⁺ + NH2 + 2 e⁻", "ωB97M-V": 10.21, "PBE0-D3(BJ)": 10.16, "r²SCAN-D4": 10.17, "B2GP-PLYP-D3(BJ)": 10.11, "CCSD(T)": 10.25}, {"member": "e⁻ + Sn(NH2)3 → Sn(NH2)2⁺ + NH2 + 2 e⁻", "ωB97M-V": 9.71, "PBE0-D3(BJ)": 9.62, "r²SCAN-D4": 9.58, "B2GP-PLYP-D3(BJ)": 9.6, "CCSD(T)": 9.74}], "agreement": {"margin": 0.05, "all methods": {"on_each_member's_sign": {"agree": 3, "disagree": 0}, "on_each_pair's_order": {"agree": 3, "disagree": 0}}, "PBE0-D3(BJ) against ωB97M-V": {"on_each_member's_sign": {"agree": 3, "disagree": 0}, "on_each_pair's_order": {"agree": 3, "disagree": 0}, "mean_difference": -0.0733, "mean_absolute_difference_as_percent_of_the_mean_size": 0.7, "mean_absolute_difference_in_changes_between_members_as_percent_of_their_mean_size": 2.7}, "r²SCAN-D4 against ωB97M-V": {"on_each_member's_sign": {"agree": 3, "disagree": 0}, "on_each_pair's_order": {"agree": 3, "disagree": 0}, "mean_difference": -0.08, "mean_absolute_difference_as_percent_of_the_mean_size": 0.8, "mean_absolute_difference_in_changes_between_members_as_percent_of_their_mean_size": 6.0}, "B2GP-PLYP-D3(BJ) against ωB97M-V": {"on_each_member's_sign": {"agree": 3, "disagree": 0}, "on_each_pair's_order": {"agree": 3, "disagree": 0}, "mean_difference": -0.0867, "mean_absolute_difference_as_percent_of_the_mean_size": 0.8, "mean_absolute_difference_in_changes_between_members_as_percent_of_their_mean_size": 4.0}, "CCSD(T) against ωB97M-V": {"on_each_member's_sign": {"agree": 3, "disagree": 0}, "on_each_pair's_order": {"agree": 3, "disagree": 0}, "mean_difference": 0.0367, "mean_absolute_difference_as_percent_of_the_mean_size": 0.4, "mean_absolute_difference_in_changes_between_members_as_percent_of_their_mean_size": 0.7}}}, {"quantity": "the threshold at 0 K of dissociative attachment, with the electron on what remains, in eV", "methods_and_checks": ["A threshold is the least energy that an electron has to bring for the parts at rest, with no barrier or resonance calculated, and a negative one means that the step gives out energy. Single points in PySCF, in a triple-zeta basis with diffuse functions (quadruple zeta for CCSD(T)), on ωB97X-D3(BJ) structures, with a shared spin–orbit shift and, unless the value is vertical, zero-point energy. A member may never have been made. Each ion has the lowest form that any start reached. Other isomers weren't searched for, and may lie lower. Thresholds of attachment aren't checked against measurements."], "members": [{"member": "e⁻ + SnCl2(NH2) → SnCl2⁻ + NH2", "ωB97M-V": -0.34, "PBE0-D3(BJ)": -0.33, "r²SCAN-D4": -0.35, "B2GP-PLYP-D3(BJ)": -0.38, "CCSD(T)": -0.34}, {"member": "e⁻ + SnCl(NH2)2 → SnCl(NH2)⁻ + NH2", "ωB97M-V": 0.33, "PBE0-D3(BJ)": 0.34, "r²SCAN-D4": 0.32, "B2GP-PLYP-D3(BJ)": 0.3, "CCSD(T)": 0.31}, {"member": "e⁻ + Sn(NH2)3 → Sn(NH2)2⁻ + NH2", "ωB97M-V": 1.15, "PBE0-D3(BJ)": 1.12, "r²SCAN-D4": 1.09, "B2GP-PLYP-D3(BJ)": 1.11, "CCSD(T)": 1.1}], "agreement": {"margin": 0.05, "all methods": {"on_each_member's_sign": {"agree": 3, "disagree": 0}, "on_each_pair's_order": {"agree": 3, "disagree": 0}}, "PBE0-D3(BJ) against ωB97M-V": {"on_each_member's_sign": {"agree": 3, "disagree": 0}, "on_each_pair's_order": {"agree": 3, "disagree": 0}, "mean_difference": -0.00333, "mean_absolute_difference_as_percent_of_the_mean_size": 2.7, "mean_absolute_difference_in_changes_between_members_as_percent_of_their_mean_size": 2.7}, "r²SCAN-D4 against ωB97M-V": {"on_each_member's_sign": {"agree": 3, "disagree": 0}, "on_each_pair's_order": {"agree": 3, "disagree": 0}, "mean_difference": -0.0267, "mean_absolute_difference_as_percent_of_the_mean_size": 4.4, "mean_absolute_difference_in_changes_between_members_as_percent_of_their_mean_size": 3.4}, "B2GP-PLYP-D3(BJ) against ωB97M-V": {"on_each_member's_sign": {"agree": 3, "disagree": 0}, "on_each_pair's_order": {"agree": 3, "disagree": 0}, "mean_difference": -0.0367, "mean_absolute_difference_as_percent_of_the_mean_size": 6.0, "mean_absolute_difference_in_changes_between_members_as_percent_of_their_mean_size": 0.7}, "CCSD(T) against ωB97M-V": {"on_each_member's_sign": {"agree": 3, "disagree": 0}, "on_each_pair's_order": {"agree": 3, "disagree": 0}, "mean_difference": -0.0233, "mean_absolute_difference_as_percent_of_the_mean_size": 3.8, "mean_absolute_difference_in_changes_between_members_as_percent_of_their_mean_size": 3.4}}}]}